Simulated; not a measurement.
{"formula": "CsMnBi", "space_group": "P4/nmm", "property": "relaxed structure and formation energy", "method": {"name": "r²SCAN+rVV10", "program": "dft"}, "notes": ["A learned potential took the relaxation's first steps, and DFT finished it. No distortion of lower symmetry was looked for, except any that an order of spins or orbitals brings, so the crystal may be unstable against one.", "The values with spin–orbit coupling rest on a further run, with no atom moved and the spins started along c. All the others leave it out. In our tests on four compounds of Pb, formation energies lay 0.12 eV per atom below measured enthalpies on average without the coupling, and 0.03 below with it.", "The hull is built from a list of measured and predicted phases of these elements, in the same method. Most of those were relaxed by a learned potential and then loosely by DFT, which in a few left the potential's cell as it was.", "In our tests the cohesive energies of 22 transition metals missed by 0.4 eV per atom on average, and a compound carries its elements' errors in proportion.", "Without spin–orbit coupling, which lowers free atoms of Tl, Pb, Bi and Po, the cohesive energy is too high.", "The relaxed crystal is itself among the listed phases, one from the Materials Project.", "Its gap is called direct or indirect in the zone of the magnetic cell, which is twice as large as the crystal's primitive cell and folds its bands.", "Its two gaps alone don't show whether spin–orbit coupling has inverted the bands.", "Without spin–orbit coupling, the gap in r²SCAN+rVV10 of a compound of Pb, Bi or Po can be far wider than the real one, as it is in PbTe and Bi₂Te₃.", "With spin–orbit coupling a gap in r²SCAN+rVV10 is usually too narrow, unless the bands are inverted, so it needn't be nearer the real one than the gap without.", "r²SCAN+rVV10 can choose the wrong magnetic order, or give one to a crystal that really has none."], "values": {"formation_energy_eV_per_atom": -0.396, "energy_above_hull_meV_per_atom": 0, "cohesive_energy_eV_per_atom": 2.66, "band_gap_eV": 0.97, "gap_is_direct": true, "least_direct_gap_eV": 0.97, "density_g_per_cm3": 6.25, "volume_Å3_per_atom": 35.15, "magnetic_order": "antiferromagnetic", "kind_of_order_is_decided_in_this_method": true, "net_moment_μB_per_formula_unit": 0.0, "formation_energy_with_spin_orbit_eV_per_atom": -0.374, "band_gap_with_spin_orbit_eV": 0.66, "dimensions_of_bonding": 3, "is_polar": false, "nearest_neighbours_Å": {"Mn–Bi": 2.89, "Cs–Bi": 3.79}, "neighbours": {"Cs": "5 Bi (4 at 3.79 and 1 at 4.23 Å), 4 Mn at 4.01 Å and 4 Cs at 4.31 Å [1 more Bi at 4.77 Å]", "Mn": "4 Bi at 2.89 Å, 4 Mn at 3.42 Å and 4 Cs at 4.01 Å", "Bi": "4 Mn at 2.89 Å and 5 Cs (4 at 3.79 and 1 at 4.23 Å) [1 more Cs at 4.77 Å]"}, "lowest_mixture_of_other_formulas": [{"formula": "CsBi", "space_group": "P2_1/c", "share_of_atoms": 0.667, "formation_energy_eV_per_atom": -0.541, "structure_is_from": "the Materials Project"}, {"formula": "Mn", "share_of_atoms": 0.333}], "energy_above_that_mixture_meV_per_atom": -35}, "structure": {"origin_choice": 2, "cell": {"a": 4.841, "c": 9}, "sites": [["Cs", "2c", 0.25, 0.25, 0.3549], ["Mn", "2a", 0.75, 0.25, 0], ["Bi", "2c", 0.25, 0.25, 0.825]], "relaxed_in": "r²SCAN+rVV10", "before_relaxation": {"source": "a calculated one from the Materials Project", "space_group": "P4/nmm", "origin_choice": 2, "cell": {"a": 4.962, "c": 9.172}, "sites": [["Cs", "2c", 0.25, 0.25, 0.3527], ["Mn", "2a", 0.75, 0.25, 0], ["Bi", "2c", 0.25, 0.25, 0.827]]}}, "measured": ["The measured magnetic order is antiferromagnetic, in a pattern that doubles the cell along c, by neutron diffraction (Schucht et al., Zeitschrift für anorganische und allgemeine Chemie, 1999).", "The measured ordered moment of its Mn atoms is 4.33 μB, at 8.5 K, by neutron diffraction, on a powder (Schucht et al., Zeitschrift für anorganische und allgemeine Chemie, 1999).", "The measured direction of the moments is along c, at 8.5 K, by neutron diffraction, on a powder (Schucht et al., Zeitschrift für anorganische und allgemeine Chemie, 1999).", "A real order can be non-collinear, or repeat over a longer distance than any of the few arrangements that are calculated.", "An ordered moment that is measured by neutrons includes the orbital part, and in an antiferromagnet is lowered by zero-point fluctuations of the spins, while a calculated one is the spin within a sphere."], "notes_on_the_results": {"notes": ["The formation energy is relative to bcc Cs, antiferromagnetic δ-Mn (lower in r²SCAN+rVV10 than its usual form) and rhombohedral Bi."], "on_the_method": {"known_error": "On compounds with a large volume per atom in our tests, it missed measured formation enthalpies by 0.06 eV per atom and volumes by 1.7% on average. Its competing phases and elements may have used any of our builds. Put on one zero, their energies agreed within 0.13 meV per atom in nine of ten, but about one magnetic run in fifty ended in another state."}}, "run_times": {"relaxation_and_ground_state": ["r²SCAN+rVV10 single point, 4 runs (6 atoms, spin-polarised): from 10 s (75 k-points) to 14 s (256 k-points, light settings) on 4 vCPUs (AMD EPYC), summing to 49 s.", "r²SCAN+rVV10 single point, 6 runs (12 atoms, spin-polarised, light settings): from 7 s to 11 s (both of those: 128 k-points) on 16 vCPUs (AMD EPYC), summing to 55 s.", "r²SCAN+rVV10 relaxation, 4 runs (spin-polarised): from 12 s (6 atoms, 392 k-points, 4 steps) to 16 s (12 atoms, 50 k-points, 7 steps) on 16 vCPUs (AMD EPYC), summing to 56 s.", "r²SCAN+rVV10 single point with band energies, 3 runs (12 atoms, spin-polarised): from 9 s (32 k-points, bands at 10 k-points) to 15 s (128 k-points, bands at 40 k-points) on 16 vCPUs (AMD EPYC), summing to 34 s.", "r²SCAN+rVV10+SOC single point with band energies, 2 runs (12 atoms, 32 k-points): 19 s (with a search for the band edges over many further k-points) and 22 s (bands at 10 k-points) on 16 vCPUs (AMD EPYC).", "Together these used 53 vCPU-minutes."]}}